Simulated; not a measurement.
{"formula": "VP3O9", "space_group": "P2_12_12_1", "property": "Bader charges", "method": {"name": "r²SCAN+U (U = 1 eV on V), with Bader's analysis of the density", "program": "our DFT code", "known_error": "In our tests on over 100 crystals, our DFT code's and VASP's mean charges of an element differed by 0.01 e in the median, and by about 0.3 e at most, in perchlorates, where our DFT code's match a calculation with all the electrons."}, "notes": ["Sites are numbered by element in the order of the structure's list, and are given only where an element's atoms differ by 0.05 e or more.", "A Bader charge is not an oxidation state: in a salt it's usually smaller, and in an alloy it also counts how the atoms share the space.", "Our own script averages the atoms' charges, and gives any maximum of the density on a bond between two like atoms of a non-metal or metalloid to those atoms.", "The remaining notes are on the crystal's structure and ground state.", "In our tests on oxides, the gap in r²SCAN with a U missed measured ones by 0.5 eV on average, and was about as often too wide as too narrow.", "r²SCAN+U can choose the wrong magnetic order, or give one to a crystal that really has none."], "caution": "The crystal's structure or ground state is in some doubt; see the notes after the results.", "values": {"mean_charges_e": {"V": 2.09, "P": 3.88, "O": -1.53}, "charges_of_unlike_sites_e": {"O1": -1.6, "O2": -1.49, "O3": -1.5, "O4": -1.48, "O5": -1.61, "O6": -1.5, "O7": -1.52, "O8": -1.48, "O9": -1.59}, "mean_basin_volumes_Å3": {"V": 8.0, "P": 2.8, "O": 15.8}}, "structure": {"cell": {"a": 8.414, "b": 8.397, "c": 9.086}, "sites": [["V", "4a", 0.154, 0.125, 0.1106], ["P", "4a", 0.0226, 0.3178, 0.8285], ["P", "4a", 0.1891, 0.468, 0.301], ["P", "4a", 0.1984, 0.8166, 0.9173], ["O", "4a", 0.0398, 0.7647, 0.8295], ["O", "4a", 0.0752, 0.5953, 0.3433], ["O", "4a", 0.1077, 0.1826, 0.9003], ["O", "4a", 0.1124, 0.8878, 0.586], ["O", "4a", 0.1416, 0.4522, 0.7778], ["O", "4a", 0.1538, 0.8841, 0.0623], ["O", "4a", 0.159, 0.366, 0.1693], ["O", "4a", 0.1973, 0.0841, 0.3208], ["O", "4a", 0.2228, 0.3551, 0.4413]], "relaxed_in": "r²SCAN+U (U = 1 eV on V)", "starting_structure": "a calculated one from the Alexandria database"}, "ground_state": {"method": "r²SCAN+U", "program": "our DFT code", "energy_above_hull_meV_per_atom": 22, "magnetic_order": "ferromagnetic", "kind_of_order_is_decided_in_this_method": false}, "notes_on_the_results": {"notes": ["The remaining notes are on the crystal's structure and ground state.", "The crystal lies 22 meV per atom above another structure of this formula, a measured one (COD 1530419) in space group Cc.", "The magnetic order is undecided, since the lowest states are too close to rank with confidence.", "The gap depends on the order: in r²SCAN+U and on the same k-points, another state, with opposed spins and no net moment, has a gap that is 0.06 eV wider."]}, "run_times": {"this_property": ["Our DFT code, r²SCAN+U single point with Bader charges (52 atoms, 72 k-points, spin-polarised): 6.4 min on 16 vCPUs (Intel Xeon)."]}}